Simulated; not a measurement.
{"material": "amorphous Sc₂O₃", "defect": "O vacancy", "method": "These results are calculated by density functional theory, in the hybrid HSE06 unless a key names another functional. The film is modelled by 6 periodic cells, with no surface, which were chosen from 11 for a low energy and a wide gap. First the learned potential PET-MAD-S 1.6 quenched them from the melt at about 300 K/ps, with springs to keep hot anions from pairing. r²SCAN then aged each by keeping whichever of over 100 local disturbances lowered it, and r²SCAN+rVV10 relaxed it to zero stress. Plain r²SCAN then relaxed its atoms once more. Each site is a random O atom of a cell. The film only relaxes about the defect, and isn't melted or annealed with it. The search can move the defect by a bond or more, and to another place at each charge. Our plane-wave PAW DFT code relaxed each charge at fixed volume and spin, first in r²SCAN (500 eV) from distorted starts and from the neighbouring charges' structures, and then in HSE06 (450 eV) from the best of those, at Γ. Spin–orbit coupling and zero-point motion are left out. Charged cells have Kumagai and Oba's correction, and vertical levels that of Gake et al., both in our own code, with the film's dielectric constants from perturbation theory in r²SCAN, at Γ in one to three of its cells. A carrier that is trapped away from the defect gets a point charge of its own, even in a neutral cell. With a distant carrier the correction is rough, and can be off by more than the error stated below.", "known_error": "In our tests, mostly on vacancies, H and main-group guests in oxides and nitrides, a site's thermodynamic level in HSE06 moved by 0.05 eV in VASP at the same structures (root mean square), by 0.2 in a cell four times as large, and by 0.2 with 60% more starts, which moved a mean of six sites by 0.1. Most hardly moved, and a few by 1 eV or more. Those starts moved HSE06's vertical levels by 0.4 eV, and formation energies in both HSE06 and r²SCAN by 0.2, apart from two sites in Si₃N₄. Where we compared them, HSE06's gaps of such cells lay from about 1.5 eV under measured ones (SiO₂ and AlN) to about 1 over (Nb₂O₅), so whether a level near an edge is in a real film's gap isn't settled.", "check_against_measurements": "In HSE06, eleven vertical levels in amorphous oxides were 0.9 eV from measured absorption, photoemission and detrapping energies (root mean square), which misses our bar of 0.6, though an absorption also has the attraction that these leave out. The error in a change was 1.2 eV, against 2.1 for predicting none. HSE06's thermodynamic levels in two silicate glasses failed against redox potentials in melts: under 80% of pairs were in order, and changes were worse than predicting none. A melt compensates each charge and these cells don't, and the errors follow the defect's charge, by about 1 eV for each unit.", "definitions": "A level is the Fermi level at which two relaxed charges are equal in energy, whatever barrier lies between them. A vertical level keeps the atoms of its first charge, and has no attraction between electron and hole. Each method's edges are its own highest filled and lowest empty levels of the same cell with nothing added. They can be tail states, and they and the film's own traps can lie on the miscoordinated atoms that a fast quench leaves. U is the level at which a charge gains an electron less that at which it loses one. It is given only at sites where every carrier is on or beside the defect, so its mean needn't be the difference of the mean levels. A carrier counts as spread if under about half of it lies in a sphere of 15 atoms' volume. So small a cell can't hold a shallow, hydrogen-like state. A state with no unpaired electron is spin-restricted. Each method has its own state of each charge, which is the lowest that it found, except that one with a spread carrier has to be 0.7 eV lower to count, and one with a carrier trapped elsewhere 0.5 eV. Charges that weren't tried can be lower, as the film itself can trap further carriers. A bond is any contact within 0.45 Å of the covalent radii's sum that no third atom bridges at over 80°. But two cations, or two anions, that have two N or O neighbours in common count as bonded only if they share a filled orbital near the gap. Formation energies have the Fermi level at the method's own valence edge, and exchange atoms with O₂ molecules. They leave out what the glass itself gained, where undoing the defect shows a gain. That as first relaxed is of the vacancy where it was made, with no search. An atom's spin or share is that in its Voronoi cell. Where a state lists contacts between the film's cations, two that have an N or O neighbour in common appear only if they share a filled orbital near the gap. A real bond can be missing from that list.", "charges_tried": ["+2", "+1", "0", "−1", "−2"], "site": "4 of 6", "place_angstrom": [4.48, 5.34, 0.27], "bonds_of_the_O_that_was_there_in_r2scan": "Sc at 2.09, Sc at 2.12, Sc at 2.13, Sc at 2.14 Å", "the_host_cells_atoms_by_number_of_bonds_in_r2scan": {"O": {"3": 13, "4": 43, "5": 7}, "Sc": {"5": 8, "6": 32, "7": 2}}, "structure_before_relaxing_made_from_the_r2scan_host": {"lattice_angstrom": [[11.027, -0.122, -0.189], [-0.12, 10.62, 0.17], [-0.19, 0.171, 10.776]], "positions_angstrom": {"O1": [2.89, 3.08, 10.77], "O2": [1.71, 7.63, 6.31], "O3": [9.1, 9.19, 2.52], "O4": [2.95, 7.36, 9.34], "O5": [10.65, 0.15, 7.75], "O6": [8.34, 1.77, 1.38], "O7": [5.42, 10.42, 2.35], "O8": [5.38, 1.63, 0.07], "O9": [8.6, 3.64, 9.01], "O10": [9.45, 4.36, 0.92], "O11": [4.14, 10.11, 10.25], "O12": [6.62, 3.95, 1.01], "O13": [6.63, 7.41, 5.62], "O14": [5.94, 8.07, 9.3], "O15": [0.76, 5.6, 4.47], "O16": [7.19, 2.51, 3.78], "O17": [2.58, 1.16, 2.16], "O18": [5.64, 10.41, 7.6], "O19": [5.43, 2.51, 8.28], "O20": [4.78, 2.36, 5.37], "O21": [0.58, 3.05, 1.67], "O22": [3.97, 7.84, 4.57], "O23": [7.42, 6.65, 0.58], "O24": [2.36, 10.09, 7.26], "O25": [10.72, 2.45, 6.21], "O26": [9.4, 1.03, 9.89], "O27": [2.3, 2.55, 6.88], "O28": [0.96, 5.65, 10.34], "O29": [1.84, 0.39, 9.85], "O30": [2.12, 5.39, 2.17], "O31": [0.4, 8.61, 9.09], "O32": [4.26, 7.55, 1.46], "O33": [9.73, 8.74, -0.01], "O34": [9.16, 7.34, 4.22], "O35": [3.1, 5.13, 5.84], "O36": [6.96, 10.06, 10.73], "O37": [10.52, 9.24, 5.62], "O38": [3.54, 4.68, 8.58], "O39": [1.35, 8.22, 3.77], "O40": [11.09, 0.06, 1.25], "O41": [9.83, 6.76, 6.66], "O42": [10.41, 6.72, 1.72], "O43": [6.25, 4.98, 9.05], "O44": [6.51, 7.95, 2.59], "O45": [0.88, 5.03, 7.56], "O46": [1.72, 0.42, 4.64], "O47": [4.54, 7.12, 7.3], "O48": [4.6, 2.7, 2.71], "O49": [0.0, 3.03, 9.31], "O50": [5.93, 4.58, 6.08], "O51": [9.88, 0.93, 3.95], "O52": [4.34, 10.42, 4.97], "O53": [9.8, 3.81, 3.63], "O54": [8.12, 8.81, 7.96], "O55": [1.45, 8.19, 0.75], "O56": [7.37, 5.39, 3.35], "O57": [1.94, 3.0, 3.96], "O58": [8.65, 4.44, 6.41], "O59": [4.61, 5.44, 3.57], "O60": [9.11, 6.43, 9.35], "O61": [7.87, 1.87, 6.7], "O62": [7.07, 10.08, 5.03], "Sc63": [2.46, 9.35, 9.08], "Sc64": [-0.14, 10.44, 10.15], "Sc65": [5.54, 8.98, 0.95], "Sc66": [8.99, 9.73, 4.45], "Sc67": [4.95, 6.31, 5.55], "Sc68": [5.68, 6.03, 1.89], "Sc69": [2.48, 6.34, 7.51], "Sc70": [3.37, 0.88, 0.34], "Sc71": [5.64, 3.76, 4.16], "Sc72": [2.7, 3.39, 2.0], "Sc73": [1.22, 3.93, 5.71], "Sc74": [6.25, 1.68, 1.88], "Sc75": [0.05, 4.94, 2.54], "Sc76": [2.6, 6.38, 3.9], "Sc77": [10.13, 2.63, 0.06], "Sc78": [8.93, -0.09, 0.85], "Sc79": [6.15, 0.87, 5.85], "Sc80": [5.58, 9.08, 4.0], "Sc81": [7.86, 8.22, 9.87], "Sc82": [9.63, 1.86, 7.99], "Sc83": [1.66, 4.04, 9.36], "Sc84": [8.2, 3.71, 2.39], "Sc85": [0.03, 7.37, 5.23], "Sc86": [7.08, 3.67, 7.59], "Sc87": [2.77, 6.6, 0.54], "Sc88": [10.04, 8.7, 7.46], "Sc89": [0.25, 8.77, 2.19], "Sc90": [6.23, 8.53, 7.34], "Sc91": [-0.27, 7.25, 10.59], "Sc92": [9.09, 2.5, 4.99], "Sc93": [2.58, 9.24, 5.36], "Sc94": [3.46, 1.41, 4.06], "Sc95": [4.05, 3.46, 6.97], "Sc96": [4.89, 3.71, 10.18], "Sc97": [5.78, 0.57, 9.27], "Sc98": [9.92, 5.15, 7.85], "Sc99": [8.43, 7.24, 2.36], "Sc100": [8.11, 6.07, 5.29], "Sc101": [7.8, 5.11, 10.37], "Sc102": [4.82, 6.47, 9.22], "Sc103": [1.11, 0.87, 6.58], "Sc104": [0.62, 1.41, 3.02]}}, "gap_in_hse06_ev": 5.51, "gap_in_r2scan_ev": 4.25, "levels": [{"charges": "+2/+1", "above_valence_edge_in_hse06_ev": 4.31, "below_conduction_edge_in_hse06_ev": 1.2, "above_valence_edge_in_r2scan_ev": 3.49}, {"charges": "+1/0", "above_valence_edge_in_hse06_ev": 4.46, "below_conduction_edge_in_hse06_ev": 1.05, "above_valence_edge_in_r2scan_ev": 3.65}, {"charges": "0/−1", "above_valence_edge_in_hse06_ev": 5.41, "below_conduction_edge_in_hse06_ev": 0.1, "above_valence_edge_in_r2scan_ev": 4.54}, {"charges": "−1/−2", "above_valence_edge_in_hse06_ev": 5.11, "below_conduction_edge_in_hse06_ev": 0.41, "above_valence_edge_in_r2scan_ev": 3.93, "notes_on_hse06": ["Here a carrier lies mainly on the film's atoms beyond the defect's first neighbours at charge −2, in a trap that the film has anyway or that the defect made, or the defect has moved."]}, {"charges": "0/−2", "above_valence_edge_in_hse06_ev": 5.26, "below_conduction_edge_in_hse06_ev": 0.25, "above_valence_edge_in_r2scan_ev": 4.23, "notes_on_hse06": ["Here a carrier lies mainly on the film's atoms beyond the defect's first neighbours at charge −2, in a trap that the film has anyway or that the defect made, or the defect has moved."]}], "vertical_levels": [{"from_charge": "+2", "to_charge": "+1", "above_valence_edge_in_hse06_ev": 5.31, "below_conduction_edge_in_hse06_ev": 0.2}, {"from_charge": "+1", "to_charge": "+2", "above_valence_edge_in_hse06_ev": 3.1, "below_conduction_edge_in_hse06_ev": 2.42}, {"from_charge": "+1", "to_charge": "0", "above_valence_edge_in_hse06_ev": 5.28, "below_conduction_edge_in_hse06_ev": 0.24}, {"from_charge": "0", "to_charge": "+1", "above_valence_edge_in_hse06_ev": 3.56, "below_conduction_edge_in_hse06_ev": 1.96}, {"from_charge": "−1", "to_charge": "0", "above_valence_edge_in_hse06_ev": 4.41, "below_conduction_edge_in_hse06_ev": 1.1}], "u_by_charge_in_hse06_ev": {"+1": 0.15, "0": 0.95}, "neutral_formation_energy_as_first_relaxed_in_hse06_ev": 6.08, "neutral_formation_energy_as_first_relaxed_in_r2scan_ev": 6.23, "states_in_hse06": [{"charge": "+2", "unpaired_electrons": 0, "lowest_of_the_charges_tried_at_fermi_levels": "below 4.31 eV", "formation_energy_in_hse06_ev": -2.7, "formation_energy_in_r2scan_ev": -0.91, "correction_included_in_hse06_ev": 0.23, "O_atoms_that_moved_over_1.2_angstrom_and_may_have_moved_the_defect": 1, "unpaired_electrons_tried_in_either_method": [0], "starts": {"HSE06": 1, "r²SCAN": 9}, "largest_force_ev_per_angstrom": 0.034, "relaxed_positions_of_atoms_that_moved_over_0.15_angstrom": {"O1": [2.99, 3.18, 10.84], "O7": [5.33, 10.26, 2.22], "O12": [6.46, 4.12, 0.98], "O23": [7.53, 6.75, 0.55], "O32": [4.66, 6.72, 0.58], "O38": [3.59, 4.72, 8.72], "O44": [6.33, 7.83, 2.52], "Sc65": [5.63, 8.73, 0.76], "Sc68": [5.86, 5.89, 2.02], "Sc74": [6.18, 1.5, 1.95], "Sc87": [2.62, 6.56, 0.48], "Sc96": [4.96, 3.6, 10.09]}}, {"charge": "+1", "unpaired_electrons": 1, "carriers": "on or beside the defect", "lowest_of_the_charges_tried_at_fermi_levels": "above 4.31 eV and below 4.46 eV", "formation_energy_in_hse06_ev": 1.61, "formation_energy_in_r2scan_ev": 2.58, "correction_included_in_hse06_ev": 0.03, "atoms_with_most_spin": [{"atom": "Sc96", "spin": 0.25, "from_where_the_vacancy_was_made_angstrom": 2.2, "bonds": "O at 2.04, O at 2.15, O at 2.16, O at 2.20, O at 2.26, O at 2.29 Å"}, {"atom": "Sc87", "spin": 0.13, "from_where_the_vacancy_was_made_angstrom": 2.2, "bonds": "O at 1.98, O at 2.03, O at 2.08, O at 2.10, O at 2.12 Å"}, {"atom": "Sc102", "spin": 0.11, "from_where_the_vacancy_was_made_angstrom": 2.1, "bonds": "O at 1.95, O at 2.06, O at 2.07, O at 2.09, O at 2.29, O at 2.36 Å"}], "unpaired_electrons_tried_in_either_method": [1], "starts": {"HSE06": 1, "r²SCAN": 17}, "largest_force_ev_per_angstrom": 0.011, "relaxed_positions_of_atoms_that_moved_over_0.15_angstrom": {"O7": [5.35, 10.3, 2.26], "O12": [6.53, 4.11, 1.01], "O32": [4.63, 7.02, 0.69], "O44": [6.37, 7.87, 2.55], "Sc65": [5.62, 8.82, 0.81], "Sc68": [5.83, 5.91, 1.96]}}, {"charge": "0", "unpaired_electrons": 0, "carriers": "on or beside the defect", "lowest_of_the_charges_tried_at_fermi_levels": "above 4.46 eV and below 5.26 eV", "formation_energy_in_hse06_ev": 6.08, "formation_energy_in_r2scan_ev": 6.23, "other_minima": [{"uncorrected_energy_over_this_in_hse06_ev": 0.78, "unpaired_electrons": 2}], "unpaired_electrons_tried_in_either_method": [0, 2], "starts": {"HSE06": 2, "r²SCAN": 23}, "largest_force_ev_per_angstrom": 0.017, "relaxed_positions_of_atoms_that_moved_over_0.15_angstrom": {"O32": [4.58, 7.16, 0.73], "O44": [6.37, 7.88, 2.55], "Sc65": [5.63, 8.86, 0.82], "Sc68": [5.74, 5.88, 1.87], "Sc102": [4.77, 6.55, 9.34]}}, {"charge": "−1", "unpaired_electrons": 1, "carriers": "on or beside the defect", "formation_energy_in_hse06_ev": 11.49, "formation_energy_in_r2scan_ev": 10.76, "correction_included_in_hse06_ev": 0.12, "O_atoms_that_moved_over_1.2_angstrom_and_may_have_moved_the_defect": 1, "atoms_with_most_spin": [{"atom": "Sc91", "spin": 0.52, "from_where_the_vacancy_was_made_angstrom": 4.9, "bonds": "O at 2.12, O at 2.13, O at 2.15, O at 2.23, O at 2.26 Å"}, {"atom": "Sc98", "spin": 0.16, "from_where_the_vacancy_was_made_angstrom": 6.1, "bonds": "O at 2.01, O at 2.06, O at 2.14, O at 2.17, O at 2.30 Å"}], "other_minima": [{"uncorrected_energy_over_this_in_hse06_ev": -0.26, "unpaired_electrons": 1, "carriers": "some trapped elsewhere in the film"}], "unpaired_electrons_tried_in_either_method": [1], "starts": {"HSE06": 2, "r²SCAN": 25}, "largest_force_ev_per_angstrom": 0.025, "relaxed_positions_of_atoms_that_moved_over_0.15_angstrom": {"O27": [2.3, 2.61, 7.08], "O28": [4.31, 5.5, 11.04], "O49": [0.07, 2.87, 9.23], "Sc77": [10.23, 2.75, -0.05], "Sc83": [1.78, 3.71, 9.05]}}, {"charge": "−2", "unpaired_electrons": 0, "carriers": "some trapped elsewhere in the film", "lowest_of_the_charges_tried_at_fermi_levels": "above 5.26 eV", "formation_energy_in_hse06_ev": 16.6, "formation_energy_in_r2scan_ev": 14.69, "correction_included_in_hse06_ev": 0.41, "shortest_new_or_shortened_unbridged_contacts_between_the_films_cations": ["Sc74–Sc84 at 2.76 Å"], "trapped_pairs": [{"what": "a pair of electrons", "mainly_on": [{"atom": "Sc84", "share": 0.2, "from_where_the_vacancy_was_made_angstrom": 4.6, "bonds": "O at 2.07, O at 2.09, O at 2.10, O at 2.16, O at 2.29, O at 2.31, Sc at 2.76 Å"}, {"atom": "Sc74", "share": 0.18, "from_where_the_vacancy_was_made_angstrom": 4.3, "bonds": "O at 2.03, O at 2.08, O at 2.14, O at 2.23, O at 2.49, O at 2.50, Sc at 2.76 Å"}, {"atom": "Sc71", "share": 0.13, "from_where_the_vacancy_was_made_angstrom": 4.4, "bonds": "O at 2.07, O at 2.07, O at 2.09, O at 2.10, O at 2.15, O at 2.54 Å"}]}], "other_minima": [{"uncorrected_energy_over_this_in_hse06_ev": 0.11, "unpaired_electrons": 0}], "unpaired_electrons_tried_in_either_method": [0], "starts": {"HSE06": 3, "r²SCAN": 25}, "largest_force_ev_per_angstrom": 0.015, "relaxed_positions_of_atoms_that_moved_over_0.15_angstrom": {"O1": [2.86, 2.93, 10.7], "O7": [5.2, 10.34, 2.15], "O12": [6.49, 4.06, 0.9], "O13": [6.73, 7.28, 5.73], "O16": [7.2, 2.29, 4.08], "O29": [1.88, 0.29, 9.95], "O32": [4.57, 7.16, 0.71], "O44": [6.34, 7.88, 2.54], "O49": [-0.06, 3.2, 9.26], "Sc65": [5.62, 8.87, 0.78], "Sc68": [5.72, 5.84, 1.86], "Sc70": [3.47, 0.78, 0.41], "Sc79": [6.28, 0.96, 5.69], "Sc80": [5.48, 9.18, 3.84]}}]}